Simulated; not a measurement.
{"formula": "Ag2Ga2Al3", "space_group": "P-1", "property": "plasma frequency and Fermi velocity", "method": {"name": "r²SCAN", "program": "The DFT code and BoltzTraP2 26.3.1", "known_error": "In our tests on 28 metals, its plasma frequencies missed the measured ones by 13% in the median and were mostly too high, most of all in the magnets Fe and FeSn, at 1.7 and 2.6 times the measured."}, "notes": ["BoltzTraP2 interpolated the bands from 8020 irreducible k-points. The sums over the Fermi surface are at 300 K, without spin–orbit coupling. The plasma frequency is Drude's, unscreened. All electrons are taken to have one mean free path λ, which isn't calculated. Correlations that make electrons heavier are left out.", "The remaining notes are on the crystal's structure and ground state.", "The crystal's structure is within 0.1 Å of space group C2/m."], "structure": {"cell": {"a": 4.057, "b": 4.944, "c": 6.423, "alpha": 96.51, "beta": 90.5, "gamma": 113.75}, "sites": [["Ag", "2i", 0.43, 0.8563, 0.2752], ["Ga", "2i", 0.1449, 0.2883, 0.4235], ["Al", "1a", 0, 0, 0], ["Al", "2i", 0.2833, 0.5682, 0.857]], "relaxed_in": "r²SCAN", "starting_structure": "a calculated one from the Alexandria database"}, "values": {"plasma_frequency_eV": 8.6, "rms_fermi_velocity_1e5_m_per_s": 12.3, "resistivity_times_mean_free_path_1e-16_ohm_m2": 8.52, "lowest_plasma_frequency_eV": 7.15, "highest_plasma_frequency_eV": 9.32, "resistivity_times_mean_free_path_along_best_axis_1e-16_ohm_m2": 7.49, "resistivity_times_mean_free_path_along_worst_axis_1e-16_ohm_m2": 11.6}, "ground_state": {"method": "r²SCAN", "program": "dft", "energy_above_hull_meV_per_atom": 100, "magnetic_order": "none"}, "notes_on_the_results": {"notes": ["The plasma frequency is 9.32 eV at 13° from [011], 9.15 at 8° from a and 7.15 at 28° from the normal to the ac plane, with a root mean square of 8.60. On their own k-mesh, these sums have 0.31 states per eV and atom at the Fermi level.", "The resistivity times λ is 7.49 × 10⁻¹⁶ Ω m² at 25° from a, 7.56 at 13° from [111] and 11.6 at 28° from the normal to the ac plane, with a harmonic mean of 8.52."]}, "run_times": {"this_property": ["r²SCAN single point with band energies, 11 runs (7 atoms, 400 k-points): from 10 s (bands at 320 k-points) to 22 s (bands at 2,005 k-points) on 16 vCPUs (AMD EPYC), summing to 2.8 min.", "BoltzTraP2, band interpolation and Boltzmann transport, 3 runs (7 atoms, 5 bands): from 12 s (364 irreducible k-points) to 33 s (2,623 irreducible k-points) on 4 vCPUs (AMD EPYC), summing to 57 s.", "BoltzTraP2, band interpolation and Boltzmann transport (7 atoms, 5 bands, 8,020 irreducible k-points): 4.0 min on 32 vCPUs (AMD EPYC).", "Together these used 3.0 vCPU-hours."]}}